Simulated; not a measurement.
{"formula": "La3Zn2Ga", "space_group": "P4/mmm", "property": "orbital make-up of the electronic states", "method": {"name": "r²SCAN, with Löwdin's projections of the states", "program": "our DFT code", "known_error": "In our tests on 61 crystals, our DFT code and VASP agreed within 0.05 eV on a centre and 1 point on a share nine times in ten, but another choice of orbitals often changes a share by 10 to 60% of itself, and typically moves a centre by 0.1 eV, or by 0.3 for an early metal's d and 0.7 for a metal's p."}, "notes": ["Our DFT code projects the states on free atoms' orbitals, made orthogonal by Löwdin's method, and our own script averages over energy, so counts and shares are approximate.", "A shell's centre is the mean energy of the middle 80% of its filled states, over all its element's atoms, and its marks are the means around their 10% and 90% points. Its count includes its share of the bonds, so a formally empty shell has one too.", "In our tests against measurement (in arXiv:1505.05245 and arXiv:2007.11150), r²SCAN put the d states of Zn and Cd 1.6 to 3.2 eV too high.", "Energies are from the Fermi level, and states are counted down to −12 eV, or −17 for La 5d, Zn 3d, Ga 4s and Ga 4p. A shell may have gaps between its marks, so its centre is a mean and needn't be a level. Weight in a distant band can pull a mark far out, and the centre too.", "Densities of states are of both spins, and are converged to about 5%, except beside narrow peaks and in dips. Those at the Fermi level are averaged over about 0.1 eV, so beside a steep edge they take in its tail.", "The rest of the states lies in shells that aren't named, such as most elements' outer s, or in no orbital, as between the atoms. Most metals' empty p shells aren't projected on, so their neighbours' counts and shares take in part of that weight.", "The d shell of La is wide enough to take in part of the neighbours' states, so its weight in the filled states and at the Fermi level can be too high.", "The f shell of La is empty in the free atom, so its count is mixed in from other states, and its weight in the filled states and at the Fermi level depends much on the projection."], "caution": "The crystal's structure or ground state is in some doubt; see the notes after the results.", "structure": {"cell": {"a": 3.737, "c": 11.428}, "sites": [["La", "1a", 0, 0, 0], ["La", "2g", 0, 0, 0.334], ["Zn", "2h", 0.5, 0.5, 0.1632], ["Ga", "1d", 0.5, 0.5, 0.5]], "relaxed_in": "r²SCAN", "starting_structure": "a calculated one from the Alexandria database"}, "values": {"filled_shells": {"La 5d": {"electrons_per_atom": 2.5, "centre_eV": -1.62, "lower_mark_eV": -4.8, "upper_mark_eV": -0.2}, "La 4f": {"electrons_per_atom": 0.2, "centre_eV": -0.94, "lower_mark_eV": -3.7, "upper_mark_eV": -0.1}, "Zn 3d": {"electrons_per_atom": 9.9, "centre_eV": -7.19, "lower_mark_eV": -7.3, "upper_mark_eV": -7.1}, "Ga 4s": {"electrons_per_atom": 1.2, "centre_eV": -5.89, "lower_mark_eV": -6.7, "upper_mark_eV": -4.0}, "Ga 4p": {"electrons_per_atom": 1.9, "centre_eV": -1.42, "lower_mark_eV": -3.2, "upper_mark_eV": -0.3}}, "states_at_the_fermi_level_per_eV_per_atom": 0.97, "mean_states_per_eV_per_atom_in_ranges_from_the_fermi_level": {"−1.5 to 0 eV": 0.82, "−0.3 to 0 eV": 0.93, "0 to 0.3 eV": 1.03, "0 to 1.5 eV": 1.04}, "shares_at_the_fermi_level_percent": {"La 5d": 63, "Ga 4p": 11, "La 4f": 8, "Ga 4s": 1, "Zn 3d": 1, "the rest": 17}, "states_at_the_fermi_level_per_eV_per_atom_of_its_element": {"La 5d": 1.22, "La 4f": 0.15, "Zn 3d": 0.017, "Ga 4s": 0.044, "Ga 4p": 0.66}}, "ground_state": {"method": "r²SCAN", "program": "our DFT code", "energy_above_hull_meV_per_atom": 32, "magnetic_order": "ferromagnetic", "kind_of_order_is_decided_in_this_method": false}, "notes_on_the_results": {"notes": ["Within 1.5 eV of the Fermi level the density of states, per eV and atom and averaged over about 0.1 eV, is highest (1.90) at +1.15 eV. Within 1.5 eV of the Fermi level it is lowest (0.22) at +0.55 eV.", "The remaining notes are on the crystal's structure and ground state.", "The magnetic order is undecided, since a rougher run with opposed spins, which are slight within the atomic spheres, ended near or below parallel spins and wasn't followed up. DFT often gives a metal weak moments that the real one lacks, so this one's may not be real."]}, "run_times": {"this_property": ["Our DFT code, r²SCAN single point with density of states, 2 runs (6 atoms, 1,944-point k-mesh for the density of states, spin-polarised): 24 s (300 k-points) and 46 s (980 k-points) on 16 vCPUs."]}}